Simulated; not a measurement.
{"material": "GaN, as a (0001) film at +2% biaxial strain", "series": ["Wurtzites, in a cell of 48 formula units, as a film at +2% strain: the host changes", "GaN, in a cell of 48 formula units, as a film: the strain changes"], "method": "Plane-wave PAW DFT in our DFT code, with static nuclei, in a neutral periodic cell of 48 formula units, Ga48N48. Structures were searched with the learned potential PET-MAD, which also proposed the steps, and relaxed on r²SCAN+rVV10's forces at the k-point (¼, ¼, ¼). Values in r²SCAN, PBEsol and LDA are each relaxed again in that functional, on its own lattice, and HSE06's are single points on the r²SCAN+rVV10 structures. Energies, gaps and charges are taken on four k-points that include Γ, after a search for lower electronic states, which also tries spin in the main method, and in the others if the gap is narrow. A gap is between the last filled and the first empty level there, a defect's included. The smooth cutoff is centred at 570 eV, or 510 eV in HSE06. The film is a bulk cell with no surfaces, whose plane is held at this strain from the same composition's stress-free wurtzite phase (positive is tensile). Its height is free. The RPA (with screening to 400 eV) is a single point on r²SCAN's orbitals, with the r²SCAN+rVV10 structures folded back to their small cells (8×8×5 k-points for 4 atoms). Coordinations are Hoppe's effective ones, with their weighted bond lengths. Uniform reversal is a climbing elastic band on which the columns of atoms along c are held in step. The atoms are otherwise free. A barrier is its top over the starting state. That top wasn't tested for a second unstable direction, so a lower way may lie beside it. The polarisation is half the charge that a reversal moves along c, by Berry phases. Those phases, and the images' and the reversed state's energies, are at (¼, ¼, ¼). The steepest slope is the field along c at which the band's own path would run downhill throughout. Nothing is relaxed in a field, so it only estimates the intrinsic coercive field. Real films switch by nuclei and moving walls, at lower fields. The free path holds no atoms, and its barrier depends on the cell's size. It was searched with PET-MAD, on which its way between the saddles rests. The other methods have only the saddle that is highest in the main one.", "known_errors": ["The checks against measurements give mean differences, for r²SCAN+rVV10 unless another method is named. Our marks were set beforehand. A value's is in brackets, and changes between compositions or stresses have to be within 50% of their size, with 80% going the right way.", "The polarisation, against the remanent one of AlScN, AlBN, AlYN, AlGdN, GaScN and ZnMgO films: 7% off on 15 values (mark 10%); the changes are 37% off; 6 of 6 go the right way. This met our marks.", "The steepest slope of a uniform reversal's energy against its polarisation, in stress-free cells, against alloy films' coercive fields: 4.0 times as large on 9 values (mark 50%). This missed our marks. In clamped AlScN it's 6 times. Films switch by nuclei and moving walls.", "That slope's relative changes, against those of coercive fields: the changes are 39% off; 12 of 14 go the right way. This met our marks.", "Barriers have no measured values. Other dopants weren't checked, nor the effects of vacancies.", "VASP's r²SCAN+rVV10 differs by 1% on 6 barriers (of 228 meV per formula unit on average).", "In undoped crystals, on 24 barriers (of 409 meV per formula unit on average), the differences from the RPA are 3% for r²SCAN+rVV10, 4% for r²SCAN, 8% for PBEsol, 4% for LDA and 2% for HSE06.", "The free path is searched twice, the second time harder, and the lower sound one is kept. ", "Our DFT code warns that the Berry phases' mesh is coarse, but 2×2×4 k-points changed 7 polarisations by 0.2% at most.", "Another quasi-random arrangement of the dopants changed 12 uniform barriers by 4% on average, and 19 meV per formula unit at most."], "starting_state": {"r²SCAN+rVV10": {"a_A": 3.24, "c_A": 5.124, "c_over_a": 1.581, "mean_u": 0.3815, "least_and_most_buckling_of_a_column_A": [0.61, 0.61], "volume_per_cation_site_A3": 23.3, "by_element": {"Ga": {"coordination": 4.0, "bond_A": 1.964, "bader_charge_e": 1.66}, "N": {"coordination": 4.0, "bond_A": 1.964, "bader_charge_e": -1.66}}, "mean_stress_in_the_plane_GPa": 8.3}, "gap_eV": {"r²SCAN+rVV10": 2.12, "HSE06": 3.0}}, "uniform_reversal": {"by the layered hexagonal structure": {"motion": "Each buckled layer flattens, and buckles the other way.", "barrier_meV_per_formula_unit": {"r²SCAN+rVV10": 486.6, "r²SCAN": 486.4, "PBEsol": 464.2, "LDA": 485.2, "HSE06": 491.6, "RPA@r²SCAN": 494.3}, "polarisation_uC_per_cm2": {"r²SCAN+rVV10": 126.8, "r²SCAN": 126.2, "PBEsol": 126.3, "LDA": 128.9}, "steepest_slope_as_a_field_there_and_back_MV_per_cm": {"r²SCAN+rVV10": [39.2, 39.2], "r²SCAN": [39.5, 39.5], "PBEsol": [37.5, 37.5], "LDA": [39.5, 39.5]}, "reversed_state's_energy_meV_per_formula_unit": {"r²SCAN+rVV10": 0.0, "r²SCAN": 0.0, "PBEsol": 0.0, "LDA": 0.0}, "r²SCAN+rVV10": {"anions'_mean_travel_against_the_cations_A": 1.214, "effective_charge_of_an_anion_over_that_travel_e": -3.04, "images": {"charge_switched_uC_per_cm2": [0.0, 5.1, 16.7, 38.6, 64.1, 93.3, 126.8, 160.2, 189.4, 215.0, 236.8, 248.4, 253.5], "energy_meV_per_formula_unit": [0.0, 11.1, 53.4, 162.5, 305.3, 432.4, 487.3, 432.5, 305.4, 162.3, 53.5, 11.1, 0.0], "largest_force_left_eV_per_A": 0.05}}, "top": {"r²SCAN+rVV10": {"a_A": 3.24, "c_A": 4.857, "c_over_a": 1.499, "mean_u": 0.5, "least_and_most_buckling_of_a_column_A": [0.0, 0.0], "volume_per_cation_site_A3": 22.08, "by_element": {"Ga": {"coordination": 3.1, "bond_A": 1.88, "bader_charge_e": 1.71}, "N": {"coordination": 3.1, "bond_A": 1.88, "bader_charge_e": -1.71}}, "mean_stress_in_the_plane_GPa": -8.5}, "gap_eV": {"r²SCAN+rVV10": 2.11, "HSE06": 2.96}}}}, "lowest_free_path_found": {"search": "PET-MAD relaxed 10 paths, towards 1 reversed state. The one that was kept, by its r²SCAN+rVV10 top, began as the route by the layered hexagonal structure, taken by single columns. It has 22 high summits in PET-MAD, of which r²SCAN+rVV10 refined 1.", "barrier_meV_per_formula_unit": {"r²SCAN+rVV10": 114.9, "r²SCAN": 109.5, "PBEsol": 107.8, "LDA": 115.0, "HSE06": 108.0}, "r²SCAN+rVV10": {"barrier_eV_per_cell": 5.52, "barrier_over_the_lowest_uniform_one": 0.24, "columns_at_the_top": {"under a fifth of the way": 18, "on their way": 1, "over four fifths of the way": 5}}, "top": {"r²SCAN+rVV10": {"a_A": 3.24, "c_A": 5.196, "c_over_a": 1.603, "mean_u": 0.4352, "least_and_most_buckling_of_a_column_A": [-0.62, 0.64], "volume_per_cation_site_A3": 23.62, "by_element": {"Ga": {"coordination": 3.9, "bond_A": 1.956, "bader_charge_e": 1.67}, "N": {"coordination": 3.9, "bond_A": 1.956, "bader_charge_e": -1.67}}, "mean_stress_in_the_plane_GPa": 6.1}, "gap_eV": {"r²SCAN+rVV10": 2.01, "HSE06": 2.89}}}, "changes": {"from": "GaN, as a (0001) film at 0% biaxial strain", "the barrier to uniform reversal by the layered hexagonal structure, in meV per formula unit": {"r²SCAN+rVV10": -99.7, "r²SCAN": -90.9, "PBEsol": -94.8, "LDA": -102.2, "HSE06": -92.5, "RPA@r²SCAN": -103.4, "methods_agree_on_the_sign": "yes"}, "the barrier on the lowest free path found, in meV per formula unit": {"r²SCAN+rVV10": -13.1, "r²SCAN": -11.9, "PBEsol": -12.3, "LDA": -13.4, "HSE06": -11.5, "methods_agree_on_the_sign": "yes"}, "the polarisation that reverses by the layered hexagonal structure, in μC/cm²": {"r²SCAN+rVV10": -7.4, "r²SCAN": -7.4, "PBEsol": -7.3, "LDA": -7.7, "methods_agree_on_the_sign": "yes"}}, "r²SCAN+rVV10_structure_at_the_top_by_the_layered_hexagonal_structure": {"cell_A": [[9.721, 0.0, 0.0], [0.0, 11.225, 0.0], [0.0, 0.0, 9.714]], "fractional_positions": {"Ga": "0.0000 0.0000 0.9704; 0.1667 0.2500 0.9704; 0.0000 0.1667 0.2204; 0.1666 0.4167 0.2204; 0.0000 0.0000 0.4704; 0.1667 0.2500 0.4704; 0.0000 0.1667 0.7204; 0.1666 0.4167 0.7204; 0.0000 0.5000 0.9704; 0.1667 0.7500 0.9704; 0.0000 0.6667 0.2204; 0.1666 0.9167 0.2204; 0.0000 0.5000 0.4704; 0.1667 0.7500 0.4704; 0.0000 0.6667 0.7204; 0.1666 0.9167 0.7204; 0.3334 0.0000 0.9704; 0.5000 0.2500 0.9704; 0.3333 0.1667 0.2204; 0.5000 0.4167 0.2204; 0.3334 0.0000 0.4704; 0.5000 0.2500 0.4704; 0.3333 0.1667 0.7204; 0.5000 0.4167 0.7204; 0.3334 0.5000 0.9704; 0.5000 0.7500 0.9704; 0.3333 0.6667 0.2204; 0.5000 0.9167 0.2204; 0.3334 0.5000 0.4704; 0.5000 0.7500 0.4704; 0.3333 0.6667 0.7204; 0.5000 0.9167 0.7204; 0.6667 0.0000 0.9704; 0.8334 0.2500 0.9704; 0.6666 0.1667 0.2204; 0.8333 0.4167 0.2204; 0.6667 0.0000 0.4704; 0.8334 0.2500 0.4704; 0.6666 0.1667 0.7204; 0.8333 0.4167 0.7204; 0.6667 0.5000 0.9704; 0.8334 0.7500 0.9704; 0.6666 0.6667 0.2204; 0.8333 0.9167 0.2204; 0.6667 0.5000 0.4704; 0.8334 0.7500 0.4704; 0.6666 0.6667 0.7204; 0.8333 0.9167 0.7204", "N": "0.0000 0.0000 0.2204; 0.1667 0.2500 0.2204; 0.0000 0.1666 0.4704; 0.1667 0.4166 0.4704; 0.0000 0.0000 0.7204; 0.1667 0.2500 0.7204; 0.0000 0.1666 0.9704; 0.1667 0.4166 0.9704; 0.0000 0.5000 0.2204; 0.1667 0.7500 0.2204; 0.0000 0.6666 0.4704; 0.1667 0.9166 0.4704; 0.0000 0.5000 0.7204; 0.1667 0.7500 0.7204; 0.0000 0.6666 0.9704; 0.1667 0.9166 0.9704; 0.3333 0.0000 0.2204; 0.5000 0.2500 0.2204; 0.3333 0.1666 0.4704; 0.5000 0.4166 0.4704; 0.3333 0.0000 0.7204; 0.5000 0.2500 0.7204; 0.3333 0.1666 0.9704; 0.5000 0.4166 0.9704; 0.3333 0.5000 0.2204; 0.5000 0.7500 0.2204; 0.3333 0.6666 0.4704; 0.5000 0.9166 0.4704; 0.3333 0.5000 0.7204; 0.5000 0.7500 0.7204; 0.3333 0.6666 0.9704; 0.5000 0.9166 0.9704; 0.6667 0.0000 0.2204; 0.8333 0.2500 0.2204; 0.6667 0.1666 0.4704; 0.8333 0.4166 0.4704; 0.6667 0.0000 0.7204; 0.8333 0.2500 0.7204; 0.6667 0.1666 0.9704; 0.8333 0.4166 0.9704; 0.6667 0.5000 0.2204; 0.8333 0.7500 0.2204; 0.6667 0.6666 0.4704; 0.8333 0.9166 0.4704; 0.6667 0.5000 0.7204; 0.8333 0.7500 0.7204; 0.6667 0.6666 0.9704; 0.8333 0.9166 0.9704"}}, "run_times": ["one route's r²SCAN+rVV10 relaxations and elastic bands in our DFT code, with starts and steps from PET-MAD (96 atoms): 705 s on 4 vCPUs (AMD EPYC).", "a search for paths with PET-MAD, and its r²SCAN+rVV10 saddles in our DFT code (96 atoms): 2,853 s on 8 vCPUs (AMD EPYC).", "a search for paths with PET-MAD, and its r²SCAN+rVV10 saddles in our DFT code (96 atoms): 4,853 s on 16 vCPUs (AMD EPYC).", "r²SCAN+rVV10 single points in our DFT code, with a search for lower electronic states and Bader charges (96 atoms): 153 s on 16 vCPUs (AMD EPYC).", "the phases, bands and saddle relaxed again in r²SCAN, in our DFT code, with steps from PET-MAD (96 atoms): 235 s on 16 vCPUs (AMD EPYC).", "r²SCAN single points in our DFT code, with a search for lower electronic states (96 atoms): 33 s on 16 vCPUs (AMD EPYC).", "the phases, bands and saddle relaxed again in PBEsol, in our DFT code, with steps from PET-MAD (96 atoms): 216 s on 16 vCPUs (AMD EPYC).", "PBEsol single points in our DFT code, with a search for lower electronic states (96 atoms): 30 s on 16 vCPUs (AMD EPYC).", "the phases, bands and saddle relaxed again in LDA, in our DFT code, with steps from PET-MAD (96 atoms): 95 s on 16 vCPUs (AMD EPYC).", "LDA single points in our DFT code, with a search for lower electronic states (96 atoms): 42 s on 8 vCPUs (AMD EPYC).", "HSE06 single points in our DFT code, with a search for lower electronic states (96 atoms): 36 s on one H200.", "single point with r²SCAN, then the RPA, in our DFT code, 3 runs (4 atoms): 11 to 13 s each on one H200.", "r²SCAN+rVV10 single points in our DFT code, with a search for lower electronic states and Berry phases (96 atoms): 126 s on 8 vCPUs (AMD EPYC).", "r²SCAN single points in our DFT code, with a search for lower electronic states and Berry phases (96 atoms): 64 s on 16 vCPUs (AMD EPYC).", "PBEsol single points in our DFT code, with a search for lower electronic states and Berry phases (96 atoms): 57 s on 16 vCPUs (AMD EPYC).", "LDA single points in our DFT code, with a search for lower electronic states and Berry phases (96 atoms): 97 s on 8 vCPUs (AMD EPYC)."]}